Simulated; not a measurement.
{"material": "amorphous Ge₃₂Se₂₅Te₂₄S₁₉", "family": "infrared chalcogenide glasses", "design": {"base": "Ge", "second": "Te", "second_percent": 24, "third": "Se", "third_percent": 25, "fourth": "S", "fourth_percent": 19}, "nominal_atomic_percent": {"Ge": 32.0, "S": 19.0, "Se": 25.0, "Te": 24.0}, "method": "One cell of this glass, which learned potentials quenched from the melt and DFT then relaxed. One cell's values scatter about the glass's. The melts were cooled under a load, which was chosen to bring six trial glasses near their measured densities. So fast a quench leaves more disorder than a real glass has, and the composition may really crystallise or unmix. VASP then calculated the cells in r²SCAN+rVV10 at one k-point, without spin. A learned potential proposes how the ions follow a strain or a field, and directions in which it slides are pinned. That can leave one cell's modulus a fifth too high. The moduli are Voigt's averages, an upper bound. Neighbours are counted within 0.4 Å of the sum of their covalent radii but not across four-membered rings, and their means are over the atoms. The mean bond length averages each kind of bond's median. The formation energy is from the elements' crystals and molecules, with no correction. The electrons' responses are plain r²SCAN's. The spectrum is of independent electrons on a finer mesh, with the empty bands raised by HSE06's shift. Tauc's line is fitted where α is 100,000 to 400,000 per cm. The index is at 1550 nm, from that spectrum alone. The index leaves out the defects' absorption, below the Tauc gap or under 0.25 eV in r²SCAN. A nearly gapless cell's index can be a fifth from the others'.", "check_against_measurements": {"summary": "Against measurements on chalcogenide films and glasses, this method's mean error, and its root-mean-square error in a change, were: density 3% low and 4% (32 cases, and 1 with no value); Young's modulus 14% low and 20% (32 cases); index 7% high and 11% (18 cases); dielectric constant κ 4% high and 24% (8 cases, and 2 with no value); Tauc gap 22% low and 29% (27 cases). Over amorphous materials of all sorts, they were 1% high and 2% for 50 bond lengths, and 1% high and 13% for 53 coordination numbers. Between like materials the Tauc gap did no better than predicting no change. There were too few cases to judge dielectric constant κ. No formation energy or thermal conductivity was compared.", "properties": {"density": {"bar": "met", "least_change_taken_as_resolved": "10%"}, "Young's modulus": {"bar": "missed, with an error in a change of 20%, against a bar of 13% and 44% for predicting no change", "least_change_taken_as_resolved": "22%"}, "refractive index": {"bar": "missed, with an error in a change of 11%, against a bar of 3.5% and 22% for predicting no change", "least_change_taken_as_resolved": "13%"}, "mean bond length": {"bar": "missed, with an error in a change of 2.7% among films, against a bar of 2% and 22% for predicting no change", "least_change_taken_as_resolved": "4%"}, "mean coordination number": {"bar": "missed, with an error in a change of 13% (15% among films), against a bar of 10% and 69% for predicting no change", "least_change_taken_as_resolved": "17%"}}, "failed": {"Tauc gap, between like materials": "an error in a change of 29%, against a bar of 9% and 24% for predicting no change"}}, "atoms_in_the_cell": {"Ge": 32, "S": 19, "Se": 25, "Te": 24}, "density_g_per_cm3": 4.3, "youngs_modulus_gpa": 13.425, "mean_coordination": 2.64, "mean_bond_length_angstrom": 2.434, "formation_energy_ev_per_atom": -0.141, "static_dielectric_constant": 11.687, "refractive_index": 2.834, "tauc_gap_ev": 1.136, "bulk_modulus_gpa": 12.599, "shear_modulus_gpa": 5.076, "electronic_dielectric_constant": 7.614, "hse06_gap_between_levels_at_gamma_ev": 1.379, "failures": [], "structure_from_the_learned_potential": {"cubic_cell_side_angstrom": 14.492, "positions_angstrom": {"Ge": [[5.16, 6.576, 7.877], [12.837, 14.422, 2.522], [13.044, 2.395, 4.91], [10.959, 13.722, 11.562], [7.609, 9.61, 13.261], [7.57, 2.93, 2.517], [8.939, 1.034, 8.932], [4.07, 11.896, 9.031], [0.884, 10.311, 8.057], [0.015, 5.519, 11.404], [1.696, 9.588, 0.298], [1.036, 4.171, 5.189], [1.786, 10.139, 11.528], [13.939, 3.43, 0.24], [13.362, 1.219, 9.633], [7.836, 6.173, 14.483], [11.345, 7.023, 7.734], [5.873, 4.566, 11.546], [7.769, 13.595, 13.391], [7.008, 5.753, 3.638], [11.675, 5.406, 13.225], [6.122, 0.22, 8.079], [12.186, 11.742, 3.666], [5.576, 8.492, 10.332], [12.248, 9.48, 6.37], [6.557, 9.185, 2.29], [11.085, 3.513, 7.625], [5.163, 1.289, 0.613], [2.206, 0.461, 8.827], [7.208, 13.931, 2.734], [3.492, 3.993, 13.439], [8.328, 5.61, 6.877]], "S": [[9.891, 2.993, 9.423], [5.105, 5.521, 13.59], [7.59, 7.064, 5.338], [4.046, 3.042, 11.54], [13.607, 13.351, 4.366], [2.3, 8.409, 13.018], [13.315, 4.583, 4.907], [11.294, 12.886, 1.982], [9.286, 6.735, 8.514], [8.614, 1.111, 3.278], [3.185, 13.528, 10.27], [11.915, 9.036, 8.531], [7.384, 12.445, 4.42], [11.995, 1.669, 6.78], [11.583, 7.501, 5.561], [2.872, 11.132, 7.339], [3.298, 2.49, 0.623], [6.987, 2.56, 0.413], [6.086, 3.741, 3.995]], "Se": [[6.936, 0.959, 10.2], [12.628, 5.144, 8.464], [4.383, 10.486, 11.011], [14.178, 11.878, 9.36], [12.944, 9.627, 2.846], [12.733, 7.187, 12.065], [5.708, 9.77, 0.125], [8.901, 4.977, 2.312], [11.79, 1.988, 2.967], [1.153, 2.152, 10.058], [8.092, 12.574, 1.007], [13.221, 14.342, 11.802], [12.38, 5.249, 0.978], [4.975, 0.194, 2.699], [8.005, 0.831, 6.757], [9.807, 4.194, 5.747], [6.123, 12.322, 7.974], [10.354, 13.651, 9.24], [5.448, 7.05, 2.491], [6.449, 4.558, 7.81], [10.819, 11.209, 5.543], [6.279, 8.684, 8.096], [9.516, 0.664, 12.857], [0.03, 9.941, 5.867], [7.469, 7.854, 11.659]], "Te": [[13.644, 11.717, 13.249], [5.292, 14.268, 13.058], [1.11, 8.33, 9.637], [0.635, 7.116, 3.241], [3.984, 1.365, 7.136], [1.472, 12.669, 2.274], [9.701, 8.469, 0.005], [0.381, 0.479, 1.091], [1.005, 1.549, 5.206], [3.503, 6.969, 5.949], [2.727, 11.923, 14.444], [0.046, 13.825, 7.758], [1.553, 5.626, 7.288], [12.889, 3.361, 12.15], [2.475, 9.044, 2.709], [2.082, 4.796, 2.902], [7.91, 11.641, 11.642], [11.001, 11.265, 12.352], [13.487, 9.302, 0.257], [1.273, 5.327, 13.935], [9.163, 9.124, 2.604], [9.221, 4.772, 12.704], [4.075, 6.344, 10.287], [5.585, 10.859, 4.08]]}}, "structure_relaxed_by_dft": {"cubic_cell_side_angstrom": 14.546, "positions_angstrom": {"Ge": [[5.113, 6.738, 8.127], [12.706, 14.203, 2.46], [13.016, 2.409, 4.727], [11.077, 13.707, 11.283], [8.032, 9.371, 13.293], [7.594, 2.857, 2.551], [8.853, 0.944, 8.861], [3.683, 12.138, 9.247], [0.713, 10.45, 8.138], [0.089, 5.495, 11.618], [1.648, 10.089, 0.638], [0.989, 4.298, 5.108], [1.596, 9.972, 11.721], [14.368, 3.755, 0.767], [13.27, 1.498, 9.274], [7.996, 6.275, 14.239], [11.295, 6.889, 7.781], [5.937, 4.545, 11.424], [7.864, 13.478, 13.328], [6.978, 5.681, 3.648], [11.91, 5.323, 13.548], [5.96, 0.241, 8.163], [12.147, 11.621, 3.903], [5.82, 8.602, 10.883], [12.215, 9.411, 6.537], [6.683, 9.058, 2.177], [11.01, 3.405, 7.512], [5.228, 1.163, 0.591], [2.051, 0.732, 8.732], [7.338, 13.887, 2.72], [3.714, 3.936, 13.527], [8.196, 5.6, 6.924]], "S": [[9.926, 2.83, 9.368], [5.409, 5.398, 13.626], [7.409, 7.031, 5.383], [4.127, 2.978, 11.602], [13.762, 13.198, 4.161], [2.236, 8.701, 13.448], [13.295, 4.603, 4.783], [10.99, 12.761, 2.351], [9.234, 6.634, 8.58], [8.686, 1.044, 3.322], [2.865, 13.932, 10.304], [11.928, 8.844, 8.689], [7.474, 12.318, 4.338], [11.786, 1.587, 6.442], [11.49, 7.487, 5.632], [2.685, 11.289, 7.455], [3.373, 2.398, 0.595], [7.093, 2.369, 0.423], [5.996, 3.661, 3.925]], "Se": [[6.911, 1.05, 10.208], [12.581, 4.963, 8.428], [3.838, 10.8, 11.2], [14.042, 12.166, 9.242], [12.764, 9.509, 3.097], [12.809, 7.076, 12.218], [5.981, 9.509, 14.462], [8.894, 4.869, 2.441], [11.917, 1.904, 2.723], [0.982, 2.485, 9.828], [8.017, 12.481, 0.917], [13.192, 0.137, 11.343], [12.585, 5.486, 1.262], [5.1, 0.098, 2.715], [7.829, 0.687, 6.736], [9.652, 4.177, 5.747], [5.823, 12.415, 8.264], [10.198, 13.546, 9.066], [5.464, 7.0, 2.438], [6.294, 4.618, 7.887], [10.915, 11.299, 5.918], [6.354, 8.708, 8.448], [9.661, 0.43, 12.772], [14.494, 9.8, 5.99], [8.124, 7.491, 11.854]], "Te": [[14.367, 11.769, 12.62], [5.427, 14.329, 12.957], [0.933, 8.424, 9.756], [0.573, 7.308, 3.083], [3.943, 1.508, 7.13], [1.965, 13.806, 1.826], [10.057, 8.433, 0.166], [14.305, 0.115, 0.448], [0.927, 1.606, 5.014], [3.43, 7.172, 6.188], [3.111, 12.13, 0.012], [14.543, 14.047, 7.552], [1.467, 5.658, 7.308], [13.277, 3.312, 12.634], [2.452, 9.325, 2.978], [2.104, 5.032, 2.838], [8.26, 11.43, 11.671], [11.476, 11.251, 12.062], [13.613, 10.459, 0.565], [1.668, 5.5, 14.042], [9.254, 9.08, 2.699], [9.559, 4.36, 13.199], [4.103, 6.467, 10.509], [5.639, 10.811, 3.866]]}}, "run_times": ["melt and quench on a learned NEP in LAMMPS, and an anneal on PET-MAD-S 1.6, 6 runs (100 atoms): 1,050 to 1,089 s each on 4 vCPUs (AMD EPYC).", "r²SCAN+rVV10 relaxation in VASP, 6 runs (100 atoms): 849 to 1,604 s each on 16 vCPUs (AMD EPYC, Intel Xeon).", "r²SCAN response to a field in VASP, 4 runs (100 atoms): 1,601 to 2,598 s each on 16 vCPUs (AMD EPYC, Intel Xeon).", "r²SCAN+rVV10 force constants in VASP, 4 runs (100 atoms): 528 to 1,010 s each on 16 vCPUs (AMD EPYC, Intel Xeon).", "r²SCAN+rVV10 elastic constants in VASP, 6 runs (100 atoms): 808 to 1,533 s each on 16 vCPUs (AMD EPYC, Intel Xeon).", "HSE06 levels in VASP, 4 runs (100 atoms): 151 to 226 s each on 16 vCPUs (AMD EPYC, Intel Xeon).", "r²SCAN optical spectrum in VASP, 4 runs (100 atoms): 519 to 759 s each on 16 vCPUs (AMD EPYC, Intel Xeon)."]}